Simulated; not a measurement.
{"formula": "PbCoPtO6", "space_group": "P-31c", "property": "band gap", "method": {"name": "HSE06, without phonons or spin–orbit coupling", "program": "The DFT code, with its own PAW data", "known_error": "We have no test on such magnets, and in our tests on 44 magnetic insulators of 3d metals HSE06 missed the measured gap by 0.7 eV on average."}, "notes": ["If this gap lies between the filled and the empty d levels of Co, HSE06 may overstate it, since in pyrite it sets such levels over 1 eV farther apart than GW does (Zhang and Jiang, 2021, Front. Chem. 9, 747972).", "Spin–orbit coupling, which is left out, may narrow or close this gap.", "In our tests on 186 insulators with lead, it took 0.3 eV off the gap in the median, and up to 1.4.", "HSE06 with spin–orbit coupling isn't set up here for magnets.", "The remaining notes are on the crystal's structure and ground state.", "r²SCAN+U can choose the wrong magnetic order, or give one to a crystal that really has none."], "caution": "Some of these results are doubtful; see the notes after them.", "values": {"band_gap_eV": 0.46, "gap_type": null, "least_direct_gap_eV": null, "band_gap_with_spin_orbit_eV": null, "sizes_of_the_largest_moments_within_atomic_spheres_μB": {"Co": 1.11}}, "structure": {"cell": {"a": 5.057, "c": 9.157}, "sites": [["Pb", "2b", 0, 0, 0], ["Co", "2c", "1/3", "2/3", 0.25], ["Pt", "2d", "2/3", "1/3", 0.25], ["O", "12i", 0.0113, 0.3707, 0.1349]], "relaxed_in": "r²SCAN+U (U = 2.3 eV on Co)", "starting_structure": "a calculated one from the Alexandria database"}, "ground_state": {"method": "r²SCAN+U", "program": "dft", "energy_above_hull_meV_per_atom": 86, "band_gap_eV": 0.0, "band_gap_with_spin_orbit_eV": 0.0, "magnetic_order": "ferromagnetic"}, "notes_on_the_results": {"notes": ["By itself the majority spin has a gap of 0.46 eV, and the minority spin one of 1.04.", "The band edges were sought over the whole zone, but the least direct gap wasn't.", "HSE06's state is the lowest that the DFT code found in a search among other orbitals, spin states and valences, in the ground state's cell and magnetic order.", "It lies 23 meV per atom below the state that HSE06 reaches without a search, which over the whole zone has no gap, or one under 0.05 eV.", "The DFT code warns that a still lower state of the electrons may exist.", "The search can miss a lower state, and doesn't try orders of the charges or orbitals that need a larger cell.", "The gap is from a k-mesh of 75 points, and changes by under 1% on one of 196.", "The moments change markedly in HSE06: one on Co is 1.11 μB, against 0.05 μB in r²SCAN+U.", "HSE06's run for the gap ends with other moments than the ground state's: the moment on one Co goes from 0.05 to 1.11 μB.", "HSE06 can hold up moments and open a false gap in a compound of a 4d or 5d metal that is really a metal, as many ruthenates and molybdates are.", "The remaining notes are on the crystal's structure and ground state.", "The Pt ions lie on a symmetry axis and, by a rough count from the net moment, may have their d level partly filled. Uniform strains that split it led to no clearly lower state, but no run started from a Jahn–Teller distortion that alternates from ion to ion. So r²SCAN+U could have missed a gap that needs such a distortion, or an order of the orbitals or charges.", "The crystal comes out as a metal with its U, which suits insulators: a U favours moments, and an order of charges or orbitals that would open a gap can be missed.", "Spin–orbit coupling takes the ground state's density of states at the Fermi level from 0.39 to 0.53 per eV per atom."]}, "run_times": {"this_property": ["HSE06 single point (18 atoms, 75 k-points, spin-polarised): 80 s on 16 vCPUs (Intel Xeon).", "HSE06 search for a lower state of the electrons (18 atoms, 75 k-points, spin-polarised): 31 min on 16 vCPUs (Intel Xeon).", "HSE06 single point with a search for the band edges (18 atoms, 75 k-points, spin-polarised): 53 s on 16 vCPUs (Intel Xeon).", "HSE06 single point with a search for the band edges, on a denser k-mesh (18 atoms, 196 k-points, spin-polarised): 3.4 min on 16 vCPUs (Intel Xeon).", "HSE06 single point, repeated for the band edges of the state without a search (18 atoms, 75 k-points, spin-polarised): 1.8 min on 16 vCPUs (Intel Xeon).", "HSE06 single point for the band edges of the state without a search (18 atoms, 75 k-points, spin-polarised): 2.0 min on 16 vCPUs (Intel Xeon).", "Together these used 11 vCPU-hours."]}}